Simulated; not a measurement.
{"formula": "Rb2AgNp3S8", "space_group": "P1", "property": "effective masses", "method": {"name": "r²SCAN+rVV10 without spin–orbit coupling or phonons, as the bare bands' conductivity masses, averaged over each edge's carriers at 300 K", "program": "The DFT code and BoltzTraP2 26.3.1", "known_error": "We have no test on magnets or on bands as narrow as its electrons', whose masses depend strongly on the functional, and whose real carriers often hop as small polarons."}, "notes": ["A carrier's mass is the harmonic mean over directions.", "The distance to the next band is the least at one k-point, among the states within 0.1 eV of the edge.", "A density-of-states mass is that of one band with both spins which would hold as many carriers.", "The moments are held in their order, which a real crystal may have lost at 300 K. Another order, even of nearly the same energy, can halve or double a heavy mass.", "Values are capped at 50 mₑ. A heavier mass is only rough, and the interpolation's noise can make it far too light.", "In reality an actinide's 5f bands are much changed by spin–orbit coupling and by correlation, which are left out, so the figures for any edge that is made of them are only a rough guide.", "Coordinates of k are in the reciprocal axes of the conventional cell.", "The remaining notes are on the crystal's structure and ground state.", "A partly filled 5f shell has several states in r²SCAN, and a calculation can end in one that is up to 0.1 eV per atom above the lowest, with another gap and another ranking of the magnetic orders. An order of the 5f electrons can distort a crystal far more here than it really does: in our tests it strained a cubic one by 3.5%.", "The ground state's moments on neptunium are the spins alone, without the orbital moments that spin–orbit coupling brings. The real moments on neptunium, and their order, may be quite different, or they may vanish.", "r²SCAN puts the filled 5f levels of neptunium too high and the empty ones too low, so the real gap may be much wider than r²SCAN's.", "r²SCAN+rVV10 can choose the wrong magnetic order, or give one to a crystal that really has none."], "caution": "Some of these results are doubtful; see the notes after them.", "values": {"electron_mass_mₑ": 4.4, "electron_masses_by_direction_mₑ": {"at 20° from the normal to the bc plane": 1.8, "at 18° from b": 7.5, "normal to the ab plane": "over 50"}, "electron_density_of_states_mass_mₑ": 5.6, "effective_density_of_conduction_states_at_300_K_per_cm3": 3.3e+20, "conduction_bottom_at": "zone-boundary point k = (0.5, 0, −0.5)", "distance_to_the_next_conduction_band_of_its_spin_eV": 0.07, "distance_to_the_conduction_bottom_of_the_other_spin_eV": 1.03, "hole_mass_mₑ": 1.7, "hole_masses_by_direction_mₑ": {"at 16° from the normal to the ac plane": 0.84, "at 2° from a": 1.8, "normal to the ab plane": "over 50"}, "hole_density_of_states_mass_mₑ": 2.0, "effective_density_of_valence_states_at_300_K_per_cm3": 7.1e+19, "valence_top_at": "zone-boundary point k = (0.5, −0.5, 0.5)", "distance_to_the_next_valence_band_of_its_spin_eV": 0.08, "distance_to_the_valence_top_of_the_other_spin_eV": 0.24}, "structure": {"cell": {"a": 7.861, "b": 7.936, "c": 8.073, "alpha": 103.75, "beta": 90.95, "gamma": 119.02}, "sites": [["Rb", "1a", 0, 0, 0], ["Rb", "1a", 0.3342, 0.676, 0.0106], ["Ag", "1a", 0.8656, 0.765, 0.486], ["Np", "1a", 0.4199, 0.3341, 0.5107], ["Np", "1a", 0.4215, 0.8402, 0.5198], ["Np", "1a", 0.916, 0.3343, 0.5088], ["S", "1a", 0.1125, 0.7229, 0.6893], ["S", "1a", 0.1375, 0.2549, 0.6945], ["S", "1a", 0.2217, 0.4442, 0.3233], ["S", "1a", 0.2314, 0.9548, 0.3346], ["S", "1a", 0.5992, 0.712, 0.7018], ["S", "1a", 0.6196, 0.2326, 0.7007], ["S", "1a", 0.685, 0.3915, 0.3092], ["S", "1a", 0.7195, 0.9429, 0.3342]], "relaxed_in": "r²SCAN+rVV10", "starting_structure": "a calculated one from the Alexandria database"}, "ground_state": {"method": "r²SCAN+rVV10", "program": "dft", "energy_above_hull_meV_per_atom": 113, "magnetic_order": "ferromagnetic", "kind_of_order_is_decided_in_this_method": false}, "notes_on_the_results": {"notes": ["Electrons, whose edge lies at the zone-boundary point k = (0.5, 0, −0.5): 1.82 mₑ at 20° from the normal to the bc plane, 7.47 at 18° from b and 160 normal to the ab plane, with a harmonic mean of 4.35. Their density-of-states mass, that of one band with both spins which would hold as many carriers as all their valleys do, is 5.62 mₑ. At the edge's own wavevector, the next band of its spin lies 0.24 eV higher. Among the states within 0.1 eV of the edge, that vertical distance falls to about 0.07 eV. The other spin's edge lies about 1.03 eV higher.", "Holes, whose edge lies at the zone-boundary point k = (0.5, −0.5, 0.5): 0.84 mₑ at 16° from the normal to the ac plane, 1.83 at 2° from a and 270 normal to the ab plane, with a harmonic mean of 1.72. Their density-of-states mass, that of one band with both spins which would hold as many carriers as all their valleys do, is 1.99 mₑ. At the edge's own wavevector, the next band of its spin lies 0.17 eV lower. Among the states within 0.1 eV of the edge, that vertical distance falls to about 0.08 eV. The other spin's edge lies about 0.24 eV lower.", "The gap of these bands, 0.39 eV, is well under HSE06's, 0.82, so their edges may be other states than the real ones, or have other shapes.", "The remaining notes are on the crystal's structure and ground state.", "The crystal's relaxation began in space group R3m with 14 atoms in the primitive cell, and didn't keep that symmetry.", "The magnetic order is undecided, since an order that lay near or below parallel spins in rougher runs has no final run on this structure."]}, "run_times": {"this_property": ["r²SCAN+rVV10 single point with band energies, 6 runs (14 atoms, 120 k-points, spin-polarised): from 19 min (bands at 269 k-points) to 32 min (bands at 320 k-points) on 16 vCPUs (Intel Xeon), summing to 2.5 h.", "BoltzTraP2, band interpolation and Boltzmann transport (14 atoms, 10 bands, 600 irreducible k-points): 8 s on 4 vCPUs (AMD EPYC).", "Together these used 41 vCPU-hours."]}}